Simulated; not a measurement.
{"formula": "Ba2ZnHfS5", "space_group": "Cmc2_1", "property": "Raman spectrum", "method": {"name": "harmonic modes at Γ, from force constants by displacements in r²SCAN+rVV10, and Born charges and Raman tensors by perturbation theory in r²SCAN, with Placzek's formula for a powder's areas at 532 nm and 300 K, off resonance", "program": "The DFT code, with our own scripts for the modes, their symmetries and their areas", "known_error": "In our tests on 40 insulators, half of 110 measured Raman lines were met within 1.4%, and nine in ten within 7%; the line of largest area was the one that is measured strongest in 8 of 10 crystals (whose spectra we took from memory), and no efficiency was set against a measured one."}, "notes": ["Strongest means of largest area. Widths aren't calculated, and a narrow line may stand taller.", "Only a few kinds of bond are examined in naming a mode's motion, so it may also stretch others.", "Polar modes are given at their transverse frequencies, with only the Raman area that is scattered within about 15 cm⁻¹ of those. Their longitudinal and oblique waves scatter at other frequencies, and are left out of the lines, the total and the shares.", "Stability away from Γ wasn't calculated.", "The values leave out spin–orbit coupling.", "The remaining notes are on the crystal's structure and ground state.", "The gap in r²SCAN+rVV10 is typically 20 to 30% too narrow, by our tests."], "caution": "Some of these results are doubtful; see the notes after them.", "structure": {"cell": {"a": 3.94, "b": 17.849, "c": 12.592}, "sites": [["Ba", "4a", 0, 0.1128, 0], ["Ba", "4a", 0, 0.1273, 0.3781], ["Zn", "4a", 0, 0.443, 0.2429], ["Hf", "4a", 0, 0.2086, 0.6736], ["S", "4a", 0, 0.0627, 0.6437], ["S", "4a", 0, 0.2881, 0.0408], ["S", "4a", 0, 0.3063, 0.3105], ["S", "4a", 0, 0.3457, 0.6857], ["S", "4a", 0, 0.499, 0.4028]], "relaxed_in": "r²SCAN+rVV10", "starting_structure": "a calculated one from the Alexandria database"}, "values": {"lines_allowed_by_symmetry": 51, "strongest_line_cm-1": 334, "strongest_line_percent_of_area": 13, "strongest_line_efficiency_1e-9_per_cm_per_sr": 190, "total_efficiency_1e-9_per_cm_per_sr": 1500, "lines": [{"frequency_cm-1": 40, "symmetry": "A2", "area_percent_of_strongest": null, "kinetic_energy_and_motion": "Hf 92%"}, {"frequency_cm-1": 44, "symmetry": "A1", "area_percent_of_strongest": null, "kinetic_energy_and_motion": "Hf 35%, Ba 29%, S 25%"}, {"frequency_cm-1": 50, "symmetry": "B1", "area_percent_of_strongest": null, "kinetic_energy_and_motion": "Hf 71%, Ba 23%"}, {"frequency_cm-1": 52, "symmetry": "B2", "area_percent_of_strongest": 3, "kinetic_energy_and_motion": "Ba 71%, Hf 17%"}, {"frequency_cm-1": 54, "symmetry": "A1", "area_percent_of_strongest": 59, "kinetic_energy_and_motion": "Ba 62%"}, {"frequency_cm-1": 64, "symmetry": "A2", "area_percent_of_strongest": 12, "kinetic_energy_and_motion": "Ba 88%"}, {"frequency_cm-1": 65, "symmetry": "A1", "area_percent_of_strongest": 28, "kinetic_energy_and_motion": "Zn 49%, Ba 37%"}, {"frequency_cm-1": 76, "symmetry": "A2", "area_percent_of_strongest": 4, "kinetic_energy_and_motion": "Zn 62%, S 24%"}, {"frequency_cm-1": 76, "symmetry": "B2", "area_percent_of_strongest": 1, "kinetic_energy_and_motion": "Hf 35%, Zn 30%, Ba 21%"}, {"frequency_cm-1": 78, "symmetry": "B2", "area_percent_of_strongest": 21, "kinetic_energy_and_motion": "Zn 60%, S 23%"}, {"frequency_cm-1": 80, "symmetry": "B1", "area_percent_of_strongest": 9, "kinetic_energy_and_motion": "Zn 57%, Ba 22%, S 20%"}, {"frequency_cm-1": 80, "symmetry": "A1", "area_percent_of_strongest": 6, "kinetic_energy_and_motion": "Ba 41%, S 26%, Zn 26%"}, {"frequency_cm-1": 82, "symmetry": "A2", "area_percent_of_strongest": 20, "kinetic_energy_and_motion": "Ba 87%"}, {"frequency_cm-1": 87, "symmetry": "B2", "area_percent_of_strongest": "<1", "kinetic_energy_and_motion": "Ba 45%, Zn 27%"}, {"frequency_cm-1": 90, "symmetry": "B1", "area_percent_of_strongest": 2, "kinetic_energy_and_motion": "Ba 97%"}, {"frequency_cm-1": 92, "symmetry": "B2", "area_percent_of_strongest": 27, "kinetic_energy_and_motion": "Ba 44%, Hf 30%, S 17%"}, {"frequency_cm-1": 105, "symmetry": "B2", "area_percent_of_strongest": "<1", "kinetic_energy_and_motion": "Ba 85%"}, {"frequency_cm-1": 107, "symmetry": "A1", "area_percent_of_strongest": 10, "kinetic_energy_and_motion": "Zn 34%, Hf 28%, S 23%"}, {"frequency_cm-1": 109, "symmetry": "A1", "area_percent_of_strongest": 8, "kinetic_energy_and_motion": "Ba 65%, Hf 22%"}, {"frequency_cm-1": 126, "symmetry": "A1", "area_percent_of_strongest": 17, "kinetic_energy_and_motion": "Ba 88%"}, {"frequency_cm-1": 138, "symmetry": "B2", "area_percent_of_strongest": 4, "kinetic_energy_and_motion": "Ba 67%"}, {"frequency_cm-1": 150, "symmetry": "B1", "area_percent_of_strongest": "<1", "kinetic_energy_and_motion": "S 86%"}, {"frequency_cm-1": 156, "symmetry": "A2", "area_percent_of_strongest": 66, "kinetic_energy_and_motion": "S 90%"}, {"frequency_cm-1": 186, "symmetry": "A1", "area_percent_of_strongest": 8, "kinetic_energy_and_motion": "S 89%"}, {"frequency_cm-1": 187, "symmetry": "B2", "area_percent_of_strongest": 6, "kinetic_energy_and_motion": "S 94%"}, {"frequency_cm-1": 193, "symmetry": "B1", "area_percent_of_strongest": "<1", "kinetic_energy_and_motion": "S 99%"}, {"frequency_cm-1": 195, "symmetry": "A2", "area_percent_of_strongest": 5, "kinetic_energy_and_motion": "S 95%"}, {"frequency_cm-1": 201, "symmetry": "B2", "area_percent_of_strongest": 4, "kinetic_energy_and_motion": "S 75%, Hf 18%"}, {"frequency_cm-1": 207, "symmetry": "A2", "area_percent_of_strongest": 7, "kinetic_energy_and_motion": "S 91%"}, {"frequency_cm-1": 207, "symmetry": "B1", "area_percent_of_strongest": 14, "kinetic_energy_and_motion": "S 87%"}, {"frequency_cm-1": 209, "symmetry": "A1", "area_percent_of_strongest": 24, "kinetic_energy_and_motion": "S 76%, Hf 22%"}, {"frequency_cm-1": 217, "symmetry": "A1", "area_percent_of_strongest": 6, "kinetic_energy_and_motion": "S 84%"}, {"frequency_cm-1": 224, "symmetry": "B2", "area_percent_of_strongest": 64, "kinetic_energy_and_motion": "S 90%"}, {"frequency_cm-1": 226, "symmetry": "A1", "area_percent_of_strongest": 7, "kinetic_energy_and_motion": "S 77%, Hf 19%"}, {"frequency_cm-1": 233, "symmetry": "A2", "area_percent_of_strongest": 3, "kinetic_energy_and_motion": "S 98%"}, {"frequency_cm-1": 235, "symmetry": "B1", "area_percent_of_strongest": 7, "kinetic_energy_and_motion": "S 99%"}, {"frequency_cm-1": 237, "symmetry": "B2", "area_percent_of_strongest": 5, "kinetic_energy_and_motion": "S 93%"}, {"frequency_cm-1": 245, "symmetry": "A1", "area_percent_of_strongest": 17, "kinetic_energy_and_motion": "S 95%"}, {"frequency_cm-1": 250, "symmetry": "B2", "area_percent_of_strongest": 10, "kinetic_energy_and_motion": "S 96%"}, {"frequency_cm-1": 259, "symmetry": "A1", "area_percent_of_strongest": 47, "kinetic_energy_and_motion": "S 96%"}, {"frequency_cm-1": 265, "symmetry": "B2", "area_percent_of_strongest": 30, "kinetic_energy_and_motion": "S 91%"}, {"frequency_cm-1": 275, "symmetry": "A1", "area_percent_of_strongest": 8, "kinetic_energy_and_motion": "S 84%"}, {"frequency_cm-1": 282, "symmetry": "B2", "area_percent_of_strongest": 3, "kinetic_energy_and_motion": "S 83%"}, {"frequency_cm-1": 288, "symmetry": "A1", "area_percent_of_strongest": 17, "kinetic_energy_and_motion": "S 95%"}, {"frequency_cm-1": 294, "symmetry": "A2", "area_percent_of_strongest": 3, "kinetic_energy_and_motion": "S 80%, Zn 20%; stretches Zn–S"}, {"frequency_cm-1": 295, "symmetry": "B1", "area_percent_of_strongest": 4, "kinetic_energy_and_motion": "S 80%, Zn 20%; stretches Zn–S"}, {"frequency_cm-1": 302, "symmetry": "B2", "area_percent_of_strongest": 2, "kinetic_energy_and_motion": "S 93%"}, {"frequency_cm-1": 329, "symmetry": "A1", "area_percent_of_strongest": 37, "kinetic_energy_and_motion": "S 88%"}, {"frequency_cm-1": 329, "symmetry": "B2", "area_percent_of_strongest": 27, "kinetic_energy_and_motion": "S 97%"}, {"frequency_cm-1": 334, "symmetry": "A1", "area_percent_of_strongest": 100, "kinetic_energy_and_motion": "S 83%; stretches Zn–S"}, {"frequency_cm-1": 348, "symmetry": "B2", "area_percent_of_strongest": 12, "kinetic_energy_and_motion": "S 69%, Zn 29%; stretches Zn–S"}], "optical_modes_by_where_symmetry_allows_them": {"Raman": "9A2", "Raman and infrared": "17A1 + 8B1 + 17B2"}, "mean_electronic_permittivity": 5.7}, "ground_state": {"method": "r²SCAN+rVV10", "program": "dft", "energy_above_hull_meV_per_atom": 33, "magnetic_order": "none"}, "notes_on_the_results": {"notes": ["Its lines under 50 cm⁻¹ aren't counted among the strongest, in the shares or in the efficiencies. They lie close to the laser's own line, and their areas go nearly as the inverse square of an unsure frequency. As calculated, and in percent of the strongest line above 50 cm⁻¹, those areas are 82 at 40, 15 at 44 and 14 at 50 cm⁻¹.", "The line at 156 cm⁻¹ is 66% as strong as the strongest, so the calculation's error could make them change places.", "In the vibration at 334 cm⁻¹, with the largest move of an atom taken as 0.1 Å, the first-order changes of length include −0.02 to +0.14 Å for Zn–S (2.25 to 2.58 Å long, and changing most at 2.25), +0.02 to +0.09 Å for Hf–S (2.45 to 2.63 Å long, and changing most at 2.45) and −0.04 to +0.02 Å for Ba–S (3.04 to 3.62 Å long, and changing most at 3.04).", "For the three strongest lines above 50 cm⁻¹, the sites with at least 15% of the kinetic energy are: S5 (37%) and S4 (26%) in the A1 line at 334 cm⁻¹; S3 (55%) and S2 (21%) in the A2 line at 156 cm⁻¹; S4 (39%), S3 (26%) and S1 (17%) in the B2 line at 224 cm⁻¹. An element's sites are numbered in the structure's order.", "With a least direct gap of only 1.42 eV in r²SCAN+rVV10, the Raman strengths are rough, and in our test a gap of 1.2 eV gave ZnO the wrong strongest line. They grow fast as a gap narrows, so any error in the gap shows in them, and a laser of 2.33 eV that is near the real gap, or above it, gives other strengths, by resonance."]}, "run_times": {"this_property": ["r²SCAN+rVV10 finite-difference Γ-point phonons with their ground state (18 atoms, 81 k-points): 11 min on 16 vCPUs (Intel Xeon).", "r²SCAN DFPT permittivity and Born charges with their ground state (18 atoms, 81 k-points, further k-points of its own for the field's response): 66 s on 16 vCPUs (AMD EPYC).", "r²SCAN DFPT Raman tensors and χ⁽²⁾ with their ground state (18 atoms, 24 k-points, 192-point k-mesh for the density and further k-points of its own for the field's response): 25 min on 16 vCPUs (Intel Xeon).", "Together these used 9.8 vCPU-hours."]}}